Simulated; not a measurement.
{"formula": "PtOF2", "space_group": "Pca2_1", "property": "point defect", "of": {"defect": "N on O's site"}, "method": {"name": "DD-RSH-CAM supercell at one k-point, with the atoms held where r²SCAN+rVV10 left them after a search in PBEsol, and corrected for its size", "program": "VASP 6.6.1, with our DFT code for the band gap and the permittivities, and pydefect 0.10.1 for the correction", "known_error": "Four deep acceptors' levels were 0.4 to 1.2 eV deeper than measured."}, "notes": ["Charges from +1 to −1 were calculated, in a supercell of 64 atoms whose images lie 9.8 Å apart. There, at one mean-value k-point, away from Γ, VASP relaxed ten defect structures with PBEsol, and then, with r²SCAN+rVV10, the best at each charge that the defect held. A relaxation stops, often at its first step in the second functional, once it is predicted to gain under 4 meV more in the first or 8 meV in the second, and that gain is counted. One that runs out of steps may have up to 50 meV left. The size correction (after Kumagai and Oba) uses a static permittivity of 4.4 to 8.6 by axis.", "Only the nearest neighbours are listed, so longer bonds may be left out.", "The remaining notes are on the crystal's structure and ground state.", "With spin–orbit coupling a gap in r²SCAN+rVV10 is usually too narrow, so it needn't be nearer the real one than the gap without."], "caution": "Some of these results are doubtful; see the notes after them.", "structure": {"cell": {"a": 4.895, "b": 7.478, "c": 4.938}, "sites": [["Pt", "4a", 0.007, 0.1625, 0], ["O", "4a", 0.1461, 0.0721, 0.3508], ["F", "4a", 0.1541, 0.3816, 0.1218], ["F", "4a", 0.1644, 0.7339, 0.1675]], "relaxed_in": "r²SCAN+rVV10", "starting_structure": "a calculated one from the Open Quantum Materials Database"}, "values": {"host_band_gap_eV": 3.61, "stable_charges": [1, 0], "transition_levels": [{"charges": "+1/0", "above_valence_band_eV": 0.22, "below_conduction_band_eV": 3.39}]}, "ground_state": {"method": "r²SCAN+rVV10", "program": "our DFT code", "energy_above_hull_meV_per_atom": 40, "magnetic_order": "none"}, "notes_on_the_results": {"notes": ["VASP then ran DD-RSH-CAM on three of the defect's structures and on the perfect cell, with the atoms held. Those are the states that were stable in r²SCAN or might become so, and the hybrid hasn't tested any other charge. The valence-band top is the perfect cell's highest level, moved by r²SCAN's step from its k-point to the true top, and the gap of 3.6 eV is DD-RSH-CAM's by our DFT code. These values leave out spin–orbit coupling, which narrows the ground state's gap by 0.18 eV. DD-RSH-CAM's share of exact exchange falls from 100% at short range to 18% at long range, which is the inverse of the crystal's electronic permittivity, and is half way between at 0.3 Å. Where a band edge is made of d levels whose shell isn't full, DD-RSH-CAM's gap can be far too wide: by 1 to 3 eV in the monoxides from MnO to NiO (Liu et al., 2020, J. Phys.: Condens. Matter 32, 015502). In our tests it is 0.7 eV too wide in TiO₂, whose shell is empty, and in LiCoO₂, whose cobalt has no moment, it is 6.5 eV where HSE06 gives 4.2.", "As the Fermi level rises through the gap, the defect's charge goes from +1 to 0. (+1/0) lies 0.22 eV above the valence-band top and 3.39 eV below the conduction-band bottom. No negative state was found to be stable in the gap (though the crossing (0/−1) lies only 0.13 eV inside the conduction band).", "Counting from the valence-band top, the study from r²SCAN+rVV10's energies, in HSE06's gap of 2.4 eV, has (+1/0) at 0.65 eV. That puts (+1/0) 1.77 eV below HSE06's conduction-band bottom.", "At a charge of 0, with one unpaired electron and 80% of the atoms' spin on one N, it has 3 Pt at 1.94 to 2.00 Å, where O had 3 Pt at 1.97 to 2.04 Å. At a charge of +1, it has 3 Pt at 1.91 to 1.96 Å, where O had 3 Pt at 1.97 to 2.04 Å.", "At a charge of +1, DD-RSH-CAM leaves a force of 0.8 eV/Å, net of any in the perfect cell, on an atom, so that state might gain up to some tenths of an eV by relaxing.", "Not every starting structure settled in the search for a distortion that traps a hole at a charge of −1, so a lower state at a charge of 0 may have been missed.", "The remaining notes are on the crystal's structure and ground state.", "In our tests on compounds of Rh, Ir, Pd, Pt or Au with oxygen or a halogen, so narrow a gap in r²SCAN+rVV10 was typically 45 to 65% narrower than HSE06's, which may itself be too wide."]}, "run_times": {"this_property": ["Our DFT code, r²SCAN DFPT permittivity and Born charges with their ground state (16 atoms, 150 k-points, further k-points of its own for the field's response): 37 s on 16 vCPUs (Intel Xeon).", "Our DFT code, RPA@r²SCAN dielectric matrix at one q-point with its ground state (16 atoms, 4 k-points, 754 empty bands, 150 eV screening cutoff): 31 s on 16 vCPUs (Intel Xeon).", "Our DFT code, DD-RSH-CAM single point (16 atoms, 96 k-points): 3.7 min on 16 vCPUs (Intel Xeon).", "Our DFT code, r²SCAN single point, 2 runs (16 atoms): 10 s (75 k-points) and 19 s (216 k-points) on 4 vCPUs (AMD EPYC).", "Our DFT code, r²SCAN single point with band energies (16 atoms, 75 k-points, bands at 95 k-points): 14 s on 16 vCPUs (AMD EPYC).", "Our DFT code, r²SCAN single point with band energies (16 atoms, 75 k-points, bands at 28 k-points): 15 s on 4 vCPUs (AMD EPYC).", "Our DFT code, HSE06 single point with band energies (16 atoms, 96 k-points, bands at 1 k-point): 93 s on 16 vCPUs (AMD EPYC).", "Our DFT code, r²SCAN single point with band energies (16 atoms, 96 k-points, bands at 4 k-points): 16 s on 4 vCPUs (AMD EPYC).", "Our DFT code, r²SCAN DFPT Γ-point phonons, permittivity and Born charges with their ground state (16 atoms, 150 k-points, further k-points of its own for the field's response): 90 s on 16 vCPUs (AMD EPYC).", "pydefect, finite-size charge corrections, 10 runs: 2 s each on 4 vCPUs, summing to 20 s.", "Its runs, timed or not, include those on the perfect crystal, and the semilocal search for the defect's structures."]}}